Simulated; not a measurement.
{"formula": "Ge4SeS3", "space_group": "P-1", "property": "point defect", "of": {"defect": "F on S's site", "site": ["S", "2i", 0.2967, 0.8087, 0.8512]}, "method": {"name": "r²SCAN+rVV10 supercell at one k-point, searched from several starting structures in PBEsol, corrected for its size, and set against HSE06's band edges, with the energies of the states that are stable or nearly so from a larger supercell of 144 atoms", "program": "VASP 6.6.1, with our DFT code for the band edges and the permittivity, and pydefect 0.10.1 for the correction", "known_error": "Twenty donors' levels were 0.15 eV from measured ones on average, but the seven deeper than 0.1 eV were 0.4 off and the worst 1.4; formation energies were 0.5 eV off for Schottky and Frenkel pairs, nearly all in halides, and a like calculation of neutral oxygen vacancies was 0.8 eV off; those tests had no larger supercell."}, "notes": ["Charges from +1 to −1 were calculated, in a supercell of 64 atoms whose images lie 11.5 Å apart. There, at one mean-value k-point, away from Γ, VASP relaxed 34 defect structures with PBEsol, and then, with r²SCAN+rVV10, the best at each charge that the defect held. A relaxation stops, often at its first step in the second functional, once it is predicted to gain under 4 meV more in the first or 8 meV in the second, and that gain is counted. One that runs out of steps may have up to 50 meV left. The size correction (after Kumagai and Oba) uses a static permittivity of 17 to 21 by axis. Each of three sites of S had its own search through the charges. The numbers here are for the site S3, on which the defect costs least in r²SCAN+rVV10, to within 0.05 eV, at a charge of −1.", "F₂ is taken as no richer than at 1000 K and 1 bar, and all else is at 0 K.", "Only the nearest neighbours are listed, so longer bonds may be left out. An element's sites are numbered in the order in which the structure lists them.", "The remaining notes are on the crystal's structure and ground state.", "The gap in r²SCAN+rVV10 is typically 20 to 30% too narrow, by our tests."], "structure": {"cell": {"a": 5.772, "b": 5.772, "c": 11.264, "alpha": 101.97, "beta": 101.65, "gamma": 101.43}, "sites": [["Ge", "2i", 0.114, 0.2517, 0.117], ["Ge", "2i", 0.2436, 0.624, 0.6295], ["Ge", "2i", 0.2426, 0.8628, 0.3712], ["Ge", "2i", 0.3783, 0.2492, 0.8776], ["Se", "2i", 0.2989, 0.2984, 0.3498], ["S", "2i", 0.194, 0.2135, 0.6569], ["S", "2i", 0.2077, 0.6945, 0.1495], ["S", "2i", 0.2967, 0.8087, 0.8512]], "relaxed_in": "r²SCAN+rVV10", "starting_structure": "an ordered model of a disordered alloy, made by putting other elements into a structure from the Materials Project or the Crystallography Open Database and relaxing it with the learned potential PET-OMat"}, "values": {"host_band_gap_eV": 1.63, "stable_charges": [1, -1], "transition_levels": [{"charges": "+1/-1", "above_valence_band_eV": 0.9, "below_conduction_band_eV": 0.73}], "formation_energy_with_fermi_level_at_valence_band_top_eV": {"+1": 0.5, "0": 1.53, "-1": 2.29}, "formation_energy_with_fermi_level_in_mid_gap_eV": 1.31, "growth_for_these_energies": {"favours_the_defect": "most", "chemical_potentials_from_elements_at_0_K_eV": {"F": -3.33, "S": -0.6}, "in_equilibrium_with": ["the phases into which the crystal would decompose, in its place", "elemental Ge", "solid GeSe from Alexandria", "solid Ge₃F₈ from the Materials Project"]}, "capture_of_a_carrier": {"charge_before": 0, "captures": "electron", "zero_phonon_line_eV": 0.87, "relaxation_energy_eV": 0.23, "mean_phonon_energy_meV": 21, "huang_rhys_factor": 11.2, "classical_barrier_to_nonradiative_capture_eV": 0.44, "emission_peak_if_radiative_eV": 0.64, "emission_width_at_300_K_eV": 0.26}}, "ground_state": {"method": "r²SCAN+rVV10", "program": "our DFT code", "energy_above_hull_meV_per_atom": 27, "magnetic_order": "none"}, "notes_on_the_results": {"notes": ["Aligned by the mean electrostatic potential, HSE06's valence-band top lies 0.18 eV below r²SCAN+rVV10's, and its conduction-band bottom 0.22 eV above r²SCAN+rVV10's, whose gap is 1.24 eV with the supercell's settings. Unless it is said below, a deep level stays put while those edges move, so its depth changes by that edge's shift.", "With r²SCAN+rVV10, VASP also relaxed the states that are stable or nearly so in a larger supercell, of 144 atoms whose images lie 15.3 Å apart, and corrected them likewise. That changed their energies by +0.01 eV at +1, −0.06 eV at 0 and −0.01 eV at −1. The results include those changes, while the structures, the relaxation that follows a capture and any other state's energy are the first cell's. Counting from the valence-band top, the first cell alone gave (+1/−1) at 0.91 eV.", "The level (+1/−1) takes more than one electron at once (negative U), and there the charge 0 lies 0.13 eV higher.", "At a charge of +1, it has 2 Ge at 2.02 to 2.15 Å, where S had 3 Ge at 2.44 Å, and lies 0.7 Å off the site, and one Ge atom has moved 0.8 Å away from the defect's site. At a charge of −1, it has 1 Ge at 1.86 Å, where S had 3 Ge at 2.44 Å, and lies 1.0 Å off the site, and one Ge atom has moved 0.8 Å towards the defect's site.", "These energies put the crystal 27 meV per atom above its competing phases of other formulas, which is within the functional's error, so it is taken as level with them, which narrows the chemical potentials' range or fixes them.", "At a charge of 0 the defect can capture an electron from the conduction-band bottom, which frees 0.87 eV. The atoms then move, by 3.4 amu^½ Å in mass-weighted distance, and give 0.23 eV to phonons, so the emission peaks at 0.64 eV. Of that relaxation, 0.06 eV is the correction for the cell's size, mostly for the ions' polarisation beyond it. The motion and its forces are only those within the cell. By the forces that set off that motion, the phonons' mean energy is 21 meV, and so the Huang–Rhys factor is 11. That makes the band 0.16 eV wide at half its height in the cold, and 0.26 eV at 300 K. The two states' parabolas cross 0.44 eV up, which is the classical barrier to capture without light. Any error in HSE06's gap passes into these energies. This capture is at the level (0/−1), 0.76 eV above the valence-band top and 0.87 eV below the conduction-band bottom. That isn't among the levels above, since the state at a charge of 0 misses being stable by 0.13 eV where it comes nearest. In that state, with one unpaired electron and 61% of the atoms' spin on two Ge, it has 1 Ge at 1.85 Å, where S had 3 Ge at 2.44 Å, and lies 1.0 Å off the site. Stiff modes rule the phonons' mean energy, so the Huang–Rhys factor is a lower bound. In our tests in GaN, this method's emission peaks were 0.15 to 0.9 eV too low.", "The levels on the other sites are only for information, and are from r²SCAN+rVV10's energies in the first supercell, counted from HSE06's valence-band top. On S1 it costs as much in mid-gap, and has (+1/−1) at 1.01 eV. On S2 it costs 0.05 eV more in mid-gap, and has (+1/−1) at 1.00 eV."]}, "run_times": {"this_property": ["Our DFT code, r²SCAN single point, 2 runs (16 atoms): 17 s (32 k-points) and 72 s (120 k-points) on 4 vCPUs (Intel Xeon).", "Our DFT code, r²SCAN single point with band energies (16 atoms, 32 k-points, bands at 139 k-points): 3 s on one H100 GPU.", "Our DFT code, r²SCAN single point with band energies, 3 runs (16 atoms): from 23 s (32 k-points, bands at 15 k-points) to 30 s (64 k-points, bands at 4 k-points) on 4 vCPUs (Intel Xeon), summing to 81 s.", "Our DFT code, HSE06 single point with band energies (16 atoms, 60 k-points, bands at 6 k-points): 4.5 min on 32 vCPUs (AMD EPYC).", "Our DFT code, r²SCAN DFPT Γ-point phonons, permittivity and Born charges with their ground state (16 atoms, 84 k-points, further k-points of its own for the field's response): 2.9 min on 16 vCPUs (AMD EPYC).", "pydefect, finite-size charge corrections, 35 runs: 2 to 3 s each on 4 vCPUs, summing to 75 s.", "Its runs, timed or not, include those on the perfect crystal, and any on an element, but not those behind its hull of competing phases."]}}